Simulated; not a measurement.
{"what": "The least recoil energy that knocks HfCl off a surface, as in sputtering and in the ion step of plasma atomic layer etching", "surface": "hydroxylated monoclinic HfO₂(001), with 7.6 bridging OH per nm², then modified (OH replaced by Cl: 6 in the cell, or 5.7 per nm²)", "kick": "It's given to the group HfCl, led by its Hf, with ligands that it shared with its neighbours, along the outward normal. All its atoms get the same velocity, whereas a real collision usually hits one. Of a recoil of the Hf alone, only 83% would be the motion of the group as a whole, so its threshold could be quite different.", "series": "Other records change the material, its ending, the modifier, its coverage, the kicked atoms or the angle.", "method": "Born–Oppenheimer molecular dynamics in plane-wave PAW DFT, with r²SCAN in VASP, a cutoff of 400 eV and no dipole correction. It has Γ alone, Gaussian smearing of 0.08 eV, whose free energy it follows, and the PAW files Cl, H, Hf_pv and O.", "search": "The kicked atoms are given one common velocity, and the rest start still, at 0 K. Velocity Verlet moves them on VASP's forces, with no thermostat and a time step that keeps each move under about 0.1 Å. As bonds stretch, the electrons are solved again from spin-polarised starts, and a lower state is taken. A trial near the threshold then goes back to about where that state became the lower. The energy that it still gains is added to the outward motion of the kicked atoms and their ligands. A trial ends once the leading atom has turned back, or has come clear, with whatever it carries, by 2.5 Å more than the covalent radii's sum and at least 4 Å, or by 0.8 Å less once it's over the whole slab and pulled by under 0.2 eV/Å. One that does neither in 1.6 ps or 700 steps, or that nears the slab's next image, counts as not leaving. One that is clear counts as leaving if it has energy to spare. That is its kinetic energy along the normal, less the binding that remains and the numerical drift of the total energy, of which a hot molecule, or one with atoms that weren't kicked, is charged only its rise's share. The binding comes from the slab and the fragment calculated apart, each neutral and as it stands. Kicks are tried until one that takes it off and one that doesn't lie within 6%. That assumes that a stronger kick never does less, which can fail where the atom runs into others or can take them with it. Where that seemed likely, a weaker kick was tried too.", "limits": "This is one site and one direction, and counts only the first flight. What leaves is taken to be neutral, and the electrons stay in their lowest state that was found. Their total spin is free to change, which a real flight may be too quick for, and would then cost more. There are no vibrations, which would spread the threshold, and no spin–orbit coupling, which would lower it for a heavy open-shell atom. It isn't the ion energy at which sputtering begins, since an ion passes on only part of its energy, and that has to be turned outwards.", "check_against_measurements": "Three thresholds in r²SCAN were checked against electron-beam damage. A threshold's largest part is the energy to free an atom, which was checked by 24 elements' cohesive energies, without zero-point or spin–orbit terms. In r²SCAN those are a mean of 0.36 eV (6%) off, and the differences between elements 0.51 eV (25%), of which 94% have the right sign. The three thresholds meet the marks that were set beforehand, and those differences miss theirs, of 20%. Neither check has a surface of this sort, so it's unchecked.", "slab": "Hf₃₂Cl₆H₁₀O₆₆, over 106 Å². The slab was cut from the bulk crystal, with 4 trilayers, of which the lowest is held. Water was split on it, at places that were sought with the learned potential PET-MAD and ranked in r²SCAN+rVV10. Its back has the same ending, which is held too. The modified layer is the lowest, in r²SCAN+rVV10 in our DFT code, of those that learned potentials proposed after 10,155 trial structures. A plasma leaves a layer that is less ordered, and often thicker. Its lattice is r²SCAN+rVV10's, from our DFT code. Its free atoms were relaxed in r²SCAN in VASP, to a largest force of 0.03 eV/Å.", "threshold_in_r²SCAN": {"eV": 13.4, "between_eV": [13.05, 13.77], "found": "as the middle of those two kicks, to within 2.7%", "the_Hf_leaves_just_above_it_as": "HfCl₂O"}, "the_kicked_atoms": {"about": "In r²SCAN, before the kick. Bonds are judged by distance, up to 1.25 times the covalent radii's sum, but none is counted between a compound's cations, and only one for an H on a non-metal. Bader's charges scatter by about 0.1 e between like atoms.", "kicked_mass_Da": 213.9, "depth_of_the_Hf_under_the_highest_atom_Å": 2.52, "bonds_to_the_rest_Å": {"Hf–O": [1.92, 2.01, 2.04, 2.27], "Hf–Cl": [2.66], "Cl–Hf": [2.81]}, "bonds_within_the_group_Å": {"Hf–Cl": [2.46]}, "in_the_way": "Going straight, a kicked Hf would pass 2.21 Å from Cl 111. They're 2.66 Å apart at rest, and their covalent radii sum to 2.77. That atom is carried off too.", "Bader_charges_e": {"the_kicked_Hf": 2.53, "the_whole_group": 1.87, "mean_of_the_atoms_that_hold_it": {"Cl": -0.68, "Hf": 2.62, "O": -1.29}}, "the_slab's_gap_on_these_k_points_eV": 4.11}, "frozen_removal_energy": {"about": "The energy to take the kicked atoms far away with every atom frozen, theirs and the slab's, as single points on the r²SCAN structure. The slab and the free atoms are each neutral, and each the lowest that a few starting spins led to. The other methods start from r²SCAN's electronic states, and only rVV10 has long-range dispersion. Nothing relaxes, so it's more than a desorption energy.", "eV": {"r²SCAN": 19.16, "r²SCAN+rVV10": 19.64, "PBEsol": 19.11, "RPBE": 16.69, "HSE06": 19.09}, "the_methods": "agree that it costs energy", "spread_eV": 2.95, "spread_%_of_r²SCAN's": 15.4, "moments_in_r²SCAN_μB": {"free HfCl": 1, "the slab that is left": 3.0}}, "trials_in_r²SCAN": [{"kick_eV": 13.05, "outcome": "the Hf turned back", "after_fs": 237, "steps_calculated": 158, "highest_rise_of_the_group's_centre_Å": 2.79, "drift_of_the_total_energy_%_of_the_kick": 2.9}, {"kick_eV": 13.77, "outcome": "HfCl₂O leaves", "after_fs": 697, "steps_calculated": 465, "highest_rise_of_the_group's_centre_Å": 4.8, "binding_that_remains_eV": -0.1, "spare_eV": 0.19, "drift_of_the_total_energy_%_of_the_kick": 8.2}, {"kick_eV": 14.53, "outcome": "HfCl₂O leaves", "after_fs": 505, "steps_calculated": 337, "highest_rise_of_the_group's_centre_Å": 6.09, "binding_that_remains_eV": 0.06, "spare_eV": 0.54, "drift_of_the_total_energy_%_of_the_kick": 6.9}, {"kick_eV": 16.27, "outcome": "HfCl₂O leaves", "after_fs": 316, "steps_calculated": 211, "highest_rise_of_the_group's_centre_Å": 6.13, "kinetic_energy_along_the_normal_eV": 2.7, "binding_that_remains_eV": 0.03, "spare_eV": 2.46, "drift_of_the_total_energy_%_of_the_kick": 3.9}, {"kick_eV": 27.12, "outcome": "HfCl₂O leaves", "after_fs": 156, "steps_calculated": 104, "highest_rise_of_the_group's_centre_Å": 5.77, "kinetic_energy_along_the_normal_eV": 13.14, "binding_that_remains_eV": 0.13, "spare_eV": 12.73, "drift_of_the_total_energy_%_of_the_kick": 1.7}], "the_slowest_flight_that_left": {"about": "In r²SCAN, after the kick of 13.77 eV. The rise, the kinetic energy and the pull are along the normal, for the centre of mass of the kicked atoms with any ligands that hung on them, less any that have broken away. Their moment is that within the PAW spheres, which hold only part of it.", "columns": ["fs", "rise_Å", "kinetic_energy_eV", "the_cell's_potential_energy_eV", "pull_back_eV_per_Å", "moment_μB"], "rows": [[14.8, 0.51, 12.0, 1.57, 5.75, 0.0], [31.3, 1.01, 8.86, 3.67, 6.1, 0.0], [50.8, 1.52, 6.09, 5.44, 4.98, 0.0], [74.8, 2.02, 3.77, 7.92, 4.28, 0.0], [106.3, 2.52, 2.08, 10.1, 2.66, 0.0], [152.8, 3.01, 0.6, 10.35, 3.01, 0.0], [247.3, 3.5, 0.16, 9.9, 2.01, 0.0], [414.84, 4.0, 0.36, 10.08, -0.84, 0.0], [575.34, 4.5, 0.04, 10.0, -0.06, 0.0]], "hardest_pull_eV_per_Å": 6.37, "at_a_rise_of_Å": 0.79, "as_HfCl₂O_comes_clear": {"angle_from_the_normal_deg": 20, "kinetic_energy_of_its_sideways_motion_eV": 0.03, "kinetic_energy_of_its_rotation_and_vibration_eV": 0.37, "kinetic_energy_of_the_slab_eV": 3.01, "largest_move_of_an_atom_of_the_slab_Å": 4.14}}, "tests_of_the_method": {"The frozen removal energy in r²SCAN on a shifted 2×2 mesh": {"eV": 19.22, "difference_eV": 0.06, "difference_%": 0.3}}, "structure": {"about": "In Å, with atoms counted from 0.", "cell": [[10.179, 0.0, 0.0], [0.0, 10.368, 0.0], [0.0, 0.0, 26.3]], "symbols": ["H", "H", "H", "H", "O", "O", "O", "O", "H", "H", "H", "H", "O", "O", "O", "O", "O", "O", "O", "O", "Hf", "Hf", "Hf", "Hf", "Hf", "Hf", "Hf", "Hf", "O", "O", "O", "O", "O", "O", "O", "O", "O", "O", "O", "O", "Hf", "Hf", "Hf", "Hf", "O", "O", "O", "O", "O", "O", "O", "O", "Hf", "Hf", "Hf", "Hf", "O", "O", "O", "O", "O", "O", "O", "O", "Hf", "Hf", "Hf", "Hf", "O", "O", "Cl", "O", "H", "O", "O", "O", "O", "Hf", "Hf", "Hf", "Hf", "O", "O", "O", "O", "O", "O", "O", "O", "Hf", "Hf", "Hf", "Hf", "O", "O", "O", "O", "O", "O", "O", "O", "Hf", "Hf", "Hf", "Hf", "O", "O", "Cl", "O", "Cl", "Cl", "Cl", "Cl", "H"], "positions": [[8.379, 7.145, 2.0], [3.289, 7.146, 2.0], [3.292, 1.962, 2.0], [8.381, 1.962, 2.001], [8.919, 6.507, 2.472], [3.829, 6.508, 2.472], [8.92, 1.324, 2.473], [3.831, 1.323, 2.473], [0.564, 5.377, 2.64], [0.565, 0.193, 2.641], [5.654, 0.192, 2.641], [5.653, 5.374, 2.643], [9.429, 9.07, 2.774], [4.34, 9.07, 2.774], [9.429, 3.885, 2.775], [4.339, 3.886, 2.775], [1.187, 5.975, 3.099], [6.277, 0.791, 3.099], [1.188, 0.791, 3.1], [6.276, 5.973, 3.1], [2.993, 4.966, 3.691], [8.083, 4.966, 3.691], [2.994, 10.15, 3.691], [8.083, 10.15, 3.691], [10.158, 7.59, 3.924], [5.069, 7.59, 3.924], [10.158, 2.406, 3.924], [5.069, 2.406, 3.925], [1.733, 8.621, 4.218], [6.823, 8.621, 4.218], [6.823, 3.437, 4.218], [1.733, 3.438, 4.218], [3.592, 6.409, 5.028], [8.681, 6.409, 5.028], [3.591, 1.225, 5.029], [8.681, 1.225, 5.029], [4.032, 9.072, 5.306], [9.125, 3.886, 5.308], [0.799, 6.863, 5.844], [5.89, 1.674, 5.85], [7.55, 7.964, 6.188], [7.543, 2.79, 6.192], [4.722, 5.392, 6.639], [4.711, 0.209, 6.641], [6.445, 4.333, 6.874], [1.331, 9.485, 6.895], [8.235, 6.518, 7.59], [8.22, 1.34, 7.606], [3.624, 9.028, 7.874], [8.721, 3.852, 7.881], [0.36, 6.031, 8.526], [5.431, 0.834, 8.519], [2.06, 10.125, 8.811], [2.094, 4.987, 8.814], [9.365, 7.545, 9.226], [9.341, 2.356, 9.215], [0.951, 8.579, 9.479], [6.044, 3.376, 9.373], [2.758, 6.439, 10.163], [2.74, 1.2, 10.215], [8.33, 9.087, 10.485], [8.321, 3.924, 10.527], [10.112, 6.947, 11.164], [10.143, 1.685, 11.077], [6.722, 8.01, 11.434], [6.658, 2.837, 11.276], [9.082, 0.12, 11.764], [4.02, 5.394, 11.861], [5.697, 4.339, 11.918], [5.679, 9.598, 11.966], [4.24, 5.232, 14.271], [2.306, 6.453, 12.623], [2.244, 6.399, 13.588], [-1.058, 9.072, 5.306], [4.035, 3.886, 5.309], [-4.291, 6.864, 5.846], [0.802, 1.673, 5.848], [2.46, 7.964, 6.187], [2.454, 2.789, 6.192], [-0.368, 5.392, 6.638], [-0.379, 0.21, 6.641], [1.355, 4.332, 6.874], [-3.758, 9.486, 6.896], [3.146, 6.518, 7.588], [3.131, 1.34, 7.605], [-1.466, 9.029, 7.876], [3.631, 3.852, 7.883], [-4.731, 6.027, 8.531], [0.344, 0.839, 8.514], [-3.029, 10.125, 8.813], [-2.994, 4.986, 8.816], [4.277, 7.546, 9.225], [4.252, 2.355, 9.216], [-4.136, 8.575, 9.477], [0.951, 3.383, 9.379], [-2.334, 6.44, 10.168], [-2.35, 1.201, 10.218], [3.239, 9.088, 10.48], [3.229, 3.922, 10.533], [5.016, 6.956, 11.173], [5.048, 1.696, 11.086], [1.637, 8.008, 11.433], [1.565, 2.834, 11.28], [3.991, 0.121, 11.761], [-1.069, 5.402, 11.866], [0.588, 4.318, 11.939], [0.585, 9.587, 11.975], [3.056, 9.112, 13.573], [-2.775, 6.469, 12.637], [8.128, -1.226, 13.586], [13.013, 1.979, 13.258], [7.955, 2.019, 13.254], [-0.776, 5.356, 14.28], [-2.78, 6.459, 13.607]], "held_atoms": [0, 1, 2, 3, 4, 5, 6, 7, 8, 9, 10, 11, 12, 13, 14, 15, 16, 17, 18, 19, 20, 21, 22, 23, 24, 25, 26, 27, 28, 29, 30, 31, 32, 33, 34, 35], "kicked_atoms": [66, 109], "direction_of_the_kick": [0, 0, 1], "moves_of_over_0.2_Å_by_the_end_of_the_trial_at_13.77_eV": {"O 44": [0.16, 0.1, -0.08], "O 50": [-0.01, -0.15, 0.2], "O 59": [0.01, 0.07, 0.21], "O 62": [0.16, -0.18, 0.1], "O 63": [-0.31, 0.0, -0.06], "Hf 64": [0.09, 0.2, -0.06], "Hf 65": [0.18, -0.29, -0.05], "Hf 66": [-0.14, -1.97, 4.89], "Hf 67": [0.32, -0.05, -0.24], "O 68": [0.57, 0.16, -0.33], "O 69": [-0.15, -0.09, 0.21], "Cl 70": [0.5, 0.18, -0.19], "O 71": [0.3, -0.06, -0.01], "H 72": [0.55, 0.09, -0.03], "Hf 91": [0.1, 0.13, -0.15], "O 94": [0.08, 0.13, 0.27], "O 96": [-0.25, 0.06, -0.31], "O 98": [0.29, 0.0, -0.14], "O 99": [0.16, 0.07, -0.22], "Hf 101": [0.19, -0.24, -0.08], "Hf 102": [-0.35, -0.18, 0.1], "Hf 103": [-0.04, 0.21, 0.11], "O 105": [-0.33, -0.15, 0.34], "O 106": [-1.98, -2.45, 5.73], "Cl 107": [-0.86, 0.13, -0.22], "O 108": [0.27, 0.6, 0.23], "Cl 109": [2.08, 0.81, 4.31], "Cl 111": [-0.85, -2.61, 3.24], "Cl 112": [-2.13, -3.5, -0.6], "H 113": [-0.17, 0.31, 0.07]}}, "run_times": ["r²SCAN relaxation in VASP (114 atoms): 320 s on 32 vCPUs (AMD EPYC).", "single point in VASP (r²SCAN), 8 runs (110 to 114 atoms): 104 to 1,382 s each on 32 vCPUs (AMD EPYC, Intel Xeon).", "single points of a free atom or molecule in VASP, in several spin states (r²SCAN), 5 runs (2 to 4 atoms): 123 to 202 s each on 16 vCPUs (AMD EPYC, Intel Xeon).", "a leg of a r²SCAN trajectory in VASP, 16 runs (114 atoms): 460 to 4,886 s each on 32 vCPUs (AMD EPYC, Intel Xeon).", "single points in VASP (r²SCAN, r²SCAN+rVV10, PBEsol, RPBE), 2 runs (112 to 114 atoms): 246 to 543 s each on 32 vCPUs (AMD EPYC).", "single points of a free atom or molecule in VASP, in several spin states (r²SCAN, r²SCAN+rVV10, PBEsol, RPBE) (2 atoms): 168 s on 16 vCPUs (AMD EPYC).", "r²SCAN single point in VASP, with Bader's charges by critic2 (114 atoms): 105 s on 32 vCPUs (AMD EPYC).", "single points in VASP (r²SCAN, HSE06), 2 runs (112 to 114 atoms): 654 to 1,311 s each on 32 vCPUs (AMD EPYC, Intel Xeon).", "single points of a free atom or molecule in VASP, in several spin states (r²SCAN, HSE06) (2 atoms): 216 s on 16 vCPUs (AMD EPYC)."]}